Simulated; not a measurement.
{"formula": "Ca2LaCu6", "space_group": "P6/mmm", "property": "surface energy and work function", "of": {"face": "(1 1 -2 1)", "termination": "3 Cu, with Ca2La at 0.44 Å beneath it as cut"}, "method": {"name": "r²SCAN on a slab", "program": "dft", "known_error": "In our r²SCAN tests, work functions were 0.2 eV too low on average and up to 0.7 (37 faces of 16 crystals), and five elements' mean surface energies within 21% of measurement; compounds' are untested."}, "notes": ["The surface stress is rough: in our test on one face of a metal, it went from 0.8 to 1.9 N/m with the mesh and the thickness.", "The cut breaks 17.8 Ca–Cu (3.11 Å), 8.9 La–Cu (3.12 Å), 4.5 Cu–Cu (2.40 to 2.42 Å) and 1.5 La–La (3.94 Å) bonds per nm², for the two new faces together.", "The slab is bare and stoichiometric. A learned potential (PET-OMat) chose its cut and starting positions, from which r²SCAN relaxed it, with its middle held. A reconstruction may have been missed, and no other thickness was tried."], "values": {"surface_energy_J_per_m2": 0.89, "work_function_eV": 3.27, "tensile_surface_stress_averaged_over_directions_N_per_m": 0.2, "outer_atoms_move_out_from_slab_middle_A": {"Cu": -0.21}}, "structure": {"cell": {"a": 7.253, "c": 3.936}, "sites": [["Ca", "2c", "1/3", "2/3", 0], ["La", "1a", 0, 0, 0], ["Cu", "6k", 0.3343, 0, 0.5]], "relaxed_in": "r²SCAN", "starting_structure": "a calculated one from the Alexandria database", "slab": {"atoms": 36, "thickness_A": 10.7, "surface_cell": {"a": 8.25, "b": 8.25, "gamma": 99.1}}}, "ground_state": {"method": "r²SCAN", "program": "dft", "energy_above_hull_meV_per_atom": 30, "magnetic_order": "none"}, "run_times": {"this_property": ["The learned potential PET-OMat, first guess at the structure, which DFT may not use (9 atoms): 10 s on 4 vCPUs (AMD EPYC).", "The learned potential PET-OMat, screening and relaxations of candidate slabs, 3 runs (at most 112 atoms): from 32 s (1 face) to 5.2 min (12 faces) on 16 vCPUs, summing to 6.5 min.", "r²SCAN relaxation in a fixed cell, 4 runs (cell with vacuum, 4 steps): from 16 s (27 atoms, 25 k-points) to 1.7 min (36 atoms, 25 k-points) on 16 vCPUs, summing to 3.5 min.", "r²SCAN single point, 5 runs: from 17 s (27 atoms, 64 k-points, cell with vacuum) to 2.5 min (54 atoms, 40 k-points, cell with vacuum) on 16 vCPUs, summing to 5.9 min.", "r²SCAN single point, 3 runs (9 atoms): from 30 s (1,088 k-points) to 94 s (1,225 k-points) on 4 vCPUs (Intel Xeon), summing to 3.6 min.", "Together these used 4.5 vCPU-hours.", "These runs were for 4 cuts of its faces together."]}}